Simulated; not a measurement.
{"formula": "C9H6O3OsTe", "space_group": "P2_1/c", "property": "Mössbauer parameters", "of": {"nucleus": "189Os"}, "method": {"name": "r²SCAN+rVV10", "program": "dft", "known_error": "These runs use's own PAW data, which differ from the ground state's."}, "notes": ["The parameters are for atoms at rest. Velocities are for the γ ray of 36.2 keV. The coupling is eQVzz, for the ground level's tabulated quadrupole moment Q of +860 mb (Stone, IAEA, INDC(NDS)-0833, 2021).", "The isomer shift is against a source of ¹⁸⁹Ir, from the density at the nucleus by a straight line that is fitted to the measured shifts of 5 sites. So few sites, none of them in an alloy, make the known error itself unsure, and three of them are complex ions, which we calculated in salts of our own choice. We haven't compared this nucleus's calculated couplings with measured ones.", "Spin–orbit coupling is left out, which can move the gradients at and beside Os and Te. In our tests it moved some heavy elements' by next to nothing, and Bi's in Bi₂Se₃ by over half.", "The remaining notes are on the crystal's structure and ground state.", "In a crystal of molecules, the gap in r²SCAN+rVV10 was typically 35 to 45% narrower than by G₀W₀ in our tests.", "With spin–orbit coupling a gap in r²SCAN+rVV10 is usually too narrow, so it needn't be nearer the real one than the gap without."], "caution": "The crystal's structure or ground state is in some doubt; see the notes after the results.", "structure": {"cell": {"a": 9.084, "b": 6.095, "c": 20.46, "beta": 114.65}, "sites": [["Os", "4e", 0.0847, 0.0239, 0.422], ["H", "4e", 0.0669, 0.7041, 0.1097], ["H", "4e", 0.2056, 0.4971, 0.7367], ["H", "4e", 0.2647, 0.6398, 0.2958], ["H", "4e", 0.3014, 0.6967, 0.1414], ["H", "4e", 0.4229, 0.2845, 0.2703], ["H", "4e", 0.4614, 0.0522, 0.1141], ["C", "4e", 0.0113, 0.5983, 0.8289], ["C", "4e", 0.2062, 0.2453, 0.4022], ["C", "4e", 0.2679, 0.6718, 0.9726], ["C", "4e", 0.3262, 0.5332, 0.7769], ["C", "4e", 0.3629, 0.1316, 0.6225], ["C", "4e", 0.3592, 0.7375, 0.81], ["C", "4e", 0.3962, 0.5747, 0.1545], ["C", "4e", 0.4478, 0.1238, 0.2954], ["C", "4e", 0.4857, 0.2126, 0.1393], ["O", "4e", 0.0351, 0.168, 0.7284], ["O", "4e", 0.2735, 0.115, 0.8889], ["O", "4e", 0.3809, 0.7254, 0.5039], ["Te", "4e", 0.1278, 0.2356, 0.5479]], "relaxed_in": "r²SCAN+rVV10", "starting_structure": "a measured one from the Crystallography Open Database"}, "values": {"sites": {"Os": {"isomer_shift_mm_per_s": -0.22, "quadrupole_coupling_mm_per_s": -24.58, "Vzz_1e21_V_per_m2": -34.5, "asymmetry": 0.03, "Vzz_axis": "along its bonds to C and H"}}}, "ground_state": {"method": "r²SCAN+rVV10", "program": "dft", "energy_above_hull_meV_per_atom": 263, "magnetic_order": "none"}, "notes_on_the_results": {"notes": ["By Löwdin's projections in the DFT code, Os's d orbitals hold 6.87 electrons, and dxy + dx²−y² − (dxz + dyz)/2 − dz² is −0.09, with z along the axis of Vzz. These counts move charge from anions to cations, so they compare only between sites with like neighbours, and to about 0.03 electron. A positive imbalance makes Vzz more positive, but uneven p orbitals, which aren't counted, often outweigh it.", "The remaining notes are on the crystal's structure and ground state.", "Its volume ends 8% smaller than in the measured structure from which it began. The calculation leaves out thermal and zero-point expansion.", "The ground state's band edges weren't searched for again with spin–orbit coupling, so its gap with that may be too wide."]}, "run_times": {"this_property": ["r²SCAN+rVV10 single point with electric field gradients (80 atoms, 36 k-points): 3.0 min on 4 vCPUs (Intel Xeon).", "r²SCAN+rVV10 single point (80 atoms, 36 k-points): 3.1 min on 16 vCPUs (Intel Xeon).", "Together these used 61 vCPU-minutes."]}}